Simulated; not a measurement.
{"formula": "Ba6Sn2N", "space_group": "P2_1/c", "property": "Bader charges", "method": {"name": "r²SCAN, with Bader's analysis of the density", "program": "our DFT code", "known_error": "In our tests on over 100 crystals, our DFT code's and VASP's mean charges of an element differed by 0.01 e in the median, and by about 0.3 e at most, in perchlorates, where our DFT code's match a calculation with all the electrons."}, "notes": ["A Bader charge is not an oxidation state: in a salt it's usually smaller, and in an alloy it also counts how the atoms share the space.", "Our own script averages the atoms' charges, and gives any maximum of the density on a bond between two like atoms of a non-metal or metalloid to those atoms.", "The values leave out spin–orbit coupling.", "The remaining notes are on the crystal's structure and ground state.", "r²SCAN can choose the wrong magnetic order, or give one to a crystal that really has none."], "caution": "The crystal's structure or ground state is in some doubt; see the notes after the results.", "values": {"mean_charges_e": {"Ba": 1.1, "Sn": -2.21, "N": -1.84}, "mean_basin_volumes_Å3": {"Ba": 33.4, "Sn": 64.4, "N": 18.8}, "electrons_outside_the_atoms_per_formula_unit": 0.34}, "structure": {"cell": {"a": 7.964, "b": 7.929, "c": 13.79, "beta": 125.28}, "sites": [["Ba", "4e", 0.1751, 0.0053, 0.2371], ["Ba", "4e", 0.2401, 0.7339, 0.031], ["Ba", "4e", 0.2973, 0.211, 0.0332], ["Sn", "4e", 0.2554, 0.023, 0.7496], ["N", "2a", 0, 0, 0]], "relaxed_in": "r²SCAN", "starting_structure": "a calculated one from the Alexandria database"}, "ground_state": {"method": "r²SCAN", "program": "our DFT code", "energy_above_hull_meV_per_atom": 0, "magnetic_order": "ferromagnetic", "kind_of_order_is_decided_in_this_method": false}, "notes_on_the_results": {"notes": ["The density has maxima away from the nuclei, whose 0.34 electrons per formula unit belong to no atom.", "The basins leave out 2% of the cell, where the density is under 0.001 electrons per bohr³ or belongs to no atom.", "The remaining notes are on the crystal's structure and ground state.", "The magnetic order is undecided, since a rougher run with opposed spins, which are slight within the atomic spheres, ended near or below parallel spins and wasn't followed up.", "In r²SCAN, a gap as narrow as this crystal's is often half the real one, or less."]}, "run_times": {"this_property": ["Our DFT code, r²SCAN single point with Bader charges (18 atoms, 60 k-points, spin-polarised): 54 s on 16 vCPUs (AMD EPYC)."]}}